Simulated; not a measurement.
{"formula": "Y2PCl2", "space_group": "P-3m1", "property": "plasma frequency and Fermi velocity", "method": {"name": "r²SCAN+rVV10", "program": "The DFT code and BoltzTraP2 26.3.1", "known_error": "In our tests on 28 metals, its plasma frequencies missed the measured ones by 13% in the median and were mostly too high, most of all in the magnets Fe and FeSn, at 1.7 and 2.6 times the measured."}, "notes": ["BoltzTraP2 interpolated the bands from 449 irreducible k-points. The sums over the Fermi surface are at 300 K, without spin–orbit coupling. The plasma frequency is Drude's, unscreened. All electrons are taken to have one mean free path λ, which isn't calculated. Correlations that make electrons heavier are left out."], "values": {"plasma_frequency_eV": 3.53, "rms_fermi_velocity_1e5_m_per_s": 6.88, "resistivity_times_mean_free_path_1e-16_ohm_m2": 27.6, "lowest_plasma_frequency_eV": 0.54, "highest_plasma_frequency_eV": 4.3, "resistivity_times_mean_free_path_along_best_axis_1e-16_ohm_m2": 18.5, "resistivity_times_mean_free_path_along_worst_axis_1e-16_ohm_m2": null}, "structure": {"cell": {"a": 3.932, "c": 9.236}, "sites": [["Y", "2d", "1/3", "2/3", 0.1669], ["P", "1a", 0, 0, 0], ["Cl", "2d", "1/3", "2/3", 0.6572]], "relaxed_in": "r²SCAN+rVV10", "starting_structure": "a calculated one from the Alexandria database"}, "ground_state": {"method": "r²SCAN+rVV10", "program": "dft", "energy_above_hull_meV_per_atom": 0, "magnetic_order": "none"}, "notes_on_the_results": {"notes": ["The plasma frequency is 4.30 eV in the ab plane and 0.54 along c, with a root mean square of 3.53. On their own k-mesh, these sums have 0.25 states per eV and atom at the Fermi level.", "The resistivity times λ is 18.5 × 10⁻¹⁶ Ω m² in the ab plane and 1200 along c, with a harmonic mean of 27.6. A product of over 999 isn't given as a value, since it is only rough, and the k-mesh's noise can make it far too low."]}, "run_times": {"this_property": ["r²SCAN+rVV10 single point with band energies (5 atoms, 450 k-points, bands at 69 k-points): 13 s on 4 vCPUs (Intel Xeon).", "r²SCAN+rVV10 single point with band energies, 4 runs (5 atoms, 450 k-points): from 5 s (bands at 204 k-points) to 15 s (bands at 449 k-points) on 16 vCPUs, summing to 36 s.", "BoltzTraP2, band interpolation and Boltzmann transport, 3 runs (5 atoms, 1 band): from 3 s (69 irreducible k-points) to 4 s (449 irreducible k-points) on 4 vCPUs (Intel Xeon), summing to 10 s.", "Together these used 11 vCPU-minutes."]}}